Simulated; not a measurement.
{"formula": "ErAl2Ge2", "space_group": "P-3m1", "property": "surface energy and work function", "of": {"face": "(1 0 -1 2)", "termination": "Ge, with Al at 0.33 Å beneath it as cut"}, "method": {"name": "r²SCAN on a slab", "program": "our DFT code", "known_error": "In our r²SCAN tests, work functions were 0.2 eV too low on average and up to 0.7 (37 faces of 16 crystals), and five elements' mean surface energies within 21% of measurement; compounds' are untested."}, "notes": ["The surface stress is rough: in our test on one face of a metal, it went from 0.8 to 1.9 N/m with the mesh and the thickness.", "The cut breaks 9.6 Al–Ge (2.53 to 2.55 Å), 9.6 Er–Al (3.37 Å) and 4.8 Er–Ge (2.96 Å) bonds per nm², besides 4.8 Al–Al (3.10 Å) contacts, for the two new faces together.", "The slab is bare and stoichiometric. A learned potential (PET-OMat) chose its cut and starting positions, from which r²SCAN relaxed it. A reconstruction may have been missed, and no other thickness was tried.", "The remaining notes are on the crystal's structure and ground state.", "Er is calculated as trivalent, with its 4f electrons held in the core, so their moment and levels are left out. Its PAW file is pslibrary's, regenerated with an added f projector that was set by agreement with VASP."], "structure": {"cell": {"a": 4.23, "c": 6.557}, "sites": [["Er", "1a", 0, 0, 0], ["Al", "2d", "1/3", "2/3", 0.3549], ["Ge", "2d", "1/3", "2/3", 0.7437]], "relaxed_in": "r²SCAN", "starting_structure": "a calculated one from the Materials Project", "slab": {"atoms": 30, "thickness_A": 14.7, "surface_cell": {"a": 4.23, "b": 9.83, "gamma": 90.0}}}, "values": {"surface_energy_J_per_m2": 0.72, "work_function_eV": 4.21, "tensile_surface_stress_averaged_over_directions_N_per_m": 3.3, "outer_atoms_move_out_from_slab_middle_A": {"Ge": 0.04}}, "ground_state": {"method": "r²SCAN", "program": "our DFT code", "energy_above_hull_meV_per_atom": 0, "magnetic_order_without_4f_moments": "none"}, "run_times": {"this_property": ["The learned potential PET-OMat, first guess at the structure, which DFT may not use (5 atoms): 9 s on 4 vCPUs (AMD EPYC).", "The learned potential PET-OMat, screening and relaxations of candidate slabs, 3 runs (at most 112 atoms): from 18 s (1 face) to 2.8 min (12 faces) on 16 vCPUs (AMD EPYC), summing to 3.7 min.", "Our DFT code, r²SCAN relaxation in a fixed cell, 4 runs (cell with vacuum): from 10 s (10 atoms, 81 k-points, 5 steps) to 48 s (30 atoms, 36 k-points, 6 steps) on 16 vCPUs (AMD EPYC), summing to 2.2 min.", "Our DFT code, r²SCAN single point, 4 runs: from 24 s (10 atoms, 882 k-points) to 37 s (30 atoms, 78 k-points, cell with vacuum) on 16 vCPUs (AMD EPYC), summing to 2.0 min.", "Our DFT code, r²SCAN single point, 4 runs: from 12 s (10 atoms, 169 k-points, cell with vacuum) to 59 s (5 atoms, 2,106 k-points) on 4 vCPUs (AMD EPYC), summing to 2.4 min.", "Together these used 2.3 vCPU-hours.", "These runs were for 4 cuts of its faces together."]}}